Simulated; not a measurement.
{"formula": "Li2TlBiCl6", "space_group": "R-3", "property": "refractive index and optical absorption", "method": {"name": "r²SCAN with spin–orbit coupling, by independent particles, with the shift that would give HSE06's gap without the coupling, and without excitons, local fields or phonons", "program": "dft", "known_error": "In our tests it missed 15 measured gaps of compounds of Tl, Pb or Bi by 0.4 eV on average, mostly too low, and eight refractive indices were 4% too high."}, "notes": ["Each transition is smeared by 0.1 eV, which limits how well an onset is placed.", "In our tests on five halides of Tl or Pb, HSE06's gap with the coupling was 0.4 to 1.0 eV narrower than the measured one.", "The remaining notes are on the crystal's structure and ground state.", "Without spin–orbit coupling, the gap in r²SCAN+rVV10 of a compound of Pb, Bi or Po can be far wider than the real one, as it is in PbTe and Bi₂Te₃.", "With spin–orbit coupling a gap in r²SCAN+rVV10 is usually too narrow, so it needn't be nearer the real one than the gap without."], "structure": {"cell": {"a": 6.575, "c": 22.729}, "sites": [["Li", "6c", 0, 0, 0.1708], ["Tl", "3a", 0, 0, 0], ["Bi", "3b", 0, 0, 0.5], ["Cl", "18f", -0.002, 0.3471, 0.564]], "relaxed_in": "r²SCAN+rVV10", "starting_structure": "a calculated one from the Alexandria database"}, "values": {"refractive_index_at_long_wavelengths": 1.93, "electronic_permittivity": 3.71, "refractive_index_at_589_nm": 2.02, "refractive_index_at_589_nm_by_polarisation": {"across c": 2.01, "along c": 2.03}, "birefringence_at_long_wavelengths": 0.01, "birefringence_at_589_nm": 0.015, "abbe_number": 13, "onset_of_direct_absorption_at_1_per_μm_eV": 3.1, "onset_above_band_gap_eV": 0.03, "onset_of_direct_absorption_at_10_per_μm_eV": 3.63, "direct_absorption_at_589_nm_per_μm": 0, "efficiency_of_an_ideal_solar_cell_0.5_μm_thick_by_direct_absorption_percent": 3.4}, "ground_state": {"method": "r²SCAN+rVV10", "program": "dft", "energy_above_hull_meV_per_atom": 42, "magnetic_order": "none"}, "notes_on_the_results": {"notes": ["Every transition is moved up by 0.42 eV, which without the coupling would make the least direct gap 4.10 eV, as in HSE06. The coupling narrows r²SCAN's least direct gap by 1.04 eV, to 2.64 eV, which the shift makes 3.07 eV. It narrows r²SCAN's band gap by 1.04 eV, and the same change turns the 4.10 eV in HSE06 into 3.07 eV.", "All polarisations reach 1 per μm together, at 3.10 eV.", "Up to 10 eV, the mean ε₂, smoothed by 0.1 eV, has peaks of 2.9 at 3.9 eV, 4.0 at 5.3 eV and 3.8 at 6.8 eV.", "Sunlight (AM1.5G) offers 1.5 mA/cm² above the band gap of 3.07 eV, of which a film 500 nm thick on a mirror, with no reflection at its front, absorbs 1.4. With only the radiative loss of a perfect absorber with that gap, a film's efficiency would be 3.4%.", "Without the coupling, by the same functional and shift, absorption would reach 1 per μm at 4.20 eV, which is 0.10 eV above its band gap of 4.10 eV; the spread between polarisations would be 0.29 eV; the index at 589 nm would be 1.95; the Abbe number would be 19.9; a film's efficiency would be 0.0%."]}, "run_times": {"this_property": ["r²SCAN single point, 2 runs (10 atoms): 7 s (36 k-points) and 16 s (196 k-points) on 4 vCPUs (Intel Xeon).", "r²SCAN single point with band energies, 2 runs (10 atoms, 36 k-points): 3 s (bands at 3 k-points) and 6 s (bands at 50 k-points) on 4 vCPUs (AMD EPYC).", "HSE06 single point with band energies (10 atoms, 25 k-points, bands at 4 k-points): 16 s on 16 vCPUs (Intel Xeon).", "r²SCAN+SOC single point with band energies (10 atoms, 36 k-points, with a search for the band edges over many further k-points): 7 s on 16 vCPUs (Intel Xeon).", "r²SCAN+SOC single point with independent-particle optics (10 atoms, 81 k-points, 2,187-point k-mesh for the optics, 178 bands): 8.4 min on 16 vCPUs (Intel Xeon).", "r²SCAN single point with independent-particle optics (10 atoms, 81 k-points, 2,187-point k-mesh for the optics, 89 bands): 39 s on 16 vCPUs (Intel Xeon).", "r²SCAN single point with independent-particle optics (10 atoms, 81 k-points, 89 bands, k·p interpolation between the k-points): 41 s on 4 vCPUs (Intel Xeon).", "Together these used 2.6 vCPU-hours."]}}